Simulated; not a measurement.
{"formula": "Ti3NbPd", "space_group": "C2/m", "property": "Bader charges", "method": {"name": "r²SCAN, with Bader's analysis of the density", "program": "our DFT code", "known_error": "In our tests on over 100 crystals, our DFT code's and VASP's mean charges of an element differed by 0.01 e in the median, and by about 0.3 e at most, in perchlorates, where our DFT code's match a calculation with all the electrons."}, "notes": ["Sites are numbered by element in the order of the structure's list, and are given only where an element's atoms differ by 0.05 e or more.", "A Bader charge is not an oxidation state: in a salt it's usually smaller, and in an alloy it also counts how the atoms share the space.", "Our own script averages the atoms' charges, and gives any maximum of the density on a bond between two like atoms of a non-metal or metalloid to those atoms.", "Electrons between the atoms, as in an electride, count as an atom's unless the density has a maximum there."], "values": {"mean_charges_e": {"Ti": 0.74, "Nb": -0.79, "Pd": -1.42}, "charges_of_unlike_sites_e": {"Ti1": 0.65, "Ti2": 0.76, "Ti3": 0.8}, "mean_basin_volumes_Å3": {"Ti": 13.2, "Nb": 21.6, "Pd": 21.7}}, "structure": {"cell": {"a": 9.956, "b": 3.298, "c": 10.111, "beta": 91.47}, "sites": [["Ti", "4i", 0.0347, 0, 0.3485], ["Ti", "4i", 0.2592, 0, 0.7581], ["Ti", "4i", 0.4463, 0, 0.1405], ["Nb", "4i", 0.3393, 0, 0.4472], ["Pd", "4i", 0.143, 0, 0.0549]], "relaxed_in": "r²SCAN", "starting_structure": "a calculated one from the Alexandria database"}, "ground_state": {"method": "r²SCAN", "program": "our DFT code", "energy_above_hull_meV_per_atom": 68, "magnetic_order": "none"}, "run_times": {"this_property": ["Our DFT code, r²SCAN single point with Bader charges (10 atoms, 576 k-points): 20 s on 16 vCPUs (AMD EPYC)."]}}